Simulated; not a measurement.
{"material": "amorphous Zn₃₁Al₃₀In₂₆Ga₁₃ oxide", "nominal_atomic_percent": {"Al": 12.79, "Ga": 5.54, "In": 11.09, "O": 57.36, "Zn": 13.22}, "how_its_cells_were_made": "The learned potential PET-MAD-S 1.6 cooled 6 melts of about 100 atoms (starting temperature 3100 to 4000 K) at 69 to 250 K/ps, with its pressure corrected to DFT's, to 45% of their starting temperature, and then to 300 K in a few ps. VASP, in r²SCAN+rVV10 without spin, then relaxed each glass's atoms and volume at 0 K. Springs kept the hot anions from pairing. So fast a quench leaves more disorder than a real glass has, and the composition may really crystallise or unmix.", "cell": "Number 3 of 6. One cell's values scatter about the glass's.", "atoms_in_the_cell": {"Al": 13, "Ga": 6, "In": 11, "O": 58, "Zn": 13}, "structure": {"method": "A learned potential's quench, last relaxed in r²SCAN+rVV10 by our DFT code.", "cubic_cell_side_angstrom": 10.61, "positions_angstrom": {"Al": [[1.72, 4.46, 7.11], [2.89, 6.04, 3.07], [1.67, 8.18, 4.63], [10.52, 0.49, 9.57], [2.42, 1.39, 0.53], [9.84, 6.52, 5.85], [8.89, 8.58, 8.25], [8.01, 4.17, 1.58], [8.94, 9.28, 0.82], [0.07, 1.95, 5.42], [0.73, 9.93, 6.9], [9.66, 6.52, 10.6], [3.89, 10.4, 6.32]], "Ga": [[3.98, 5.85, 6.17], [6.73, 9.41, 3.23], [6.97, 8.78, 6.3], [5.12, 1.36, 9.14], [1.66, 4.37, 10.54], [5.05, 3.05, 6.95]], "In": [[4.74, 3.73, 1.29], [0.27, 3.09, 2.54], [0.09, 6.23, 2.61], [1.14, 7.24, 8.22], [6.12, 8.95, 9.35], [1.24, 8.97, 1.26], [7.87, 1.21, 6.76], [5.49, 1.85, 4.19], [8.13, 3.67, 4.58], [9.77, 3.68, 8.11], [6.95, 5.65, 6.85]], "O": [[9.14, 2.78, 6.32], [9.4, 1.8, 9.14], [9.85, 7.15, 9.0], [10.27, 10.36, 0.53], [4.57, 10.26, 8.32], [4.43, 5.71, 2.32], [4.36, 1.46, 5.88], [1.67, 0.85, 9.63], [5.58, 6.73, 10.01], [1.46, 2.8, 0.92], [9.43, 4.61, 2.77], [9.32, 8.04, 6.56], [10.38, 9.78, 8.38], [1.89, 8.3, 9.9], [8.13, 8.8, 9.97], [3.9, 2.6, 8.36], [2.78, 6.03, 7.72], [9.66, 2.24, 3.94], [3.02, 6.82, 4.69], [7.0, 7.62, 7.76], [5.54, 6.51, 5.38], [6.41, 0.53, 10.26], [1.33, 8.35, 6.44], [0.17, 7.04, 4.48], [5.12, 4.95, 7.56], [5.27, 9.32, 5.91], [2.29, 0.07, 7.09], [0.64, 9.39, 3.61], [4.13, 1.73, 0.28], [1.03, 2.8, 6.71], [3.03, 9.54, 4.75], [2.0, 7.4, 2.41], [0.27, 5.49, 6.85], [6.85, 4.28, 2.94], [2.38, 0.06, 1.67], [8.3, 5.63, 0.58], [8.07, 4.77, 8.39], [4.59, 9.08, 0.26], [1.73, 4.72, 3.12], [7.42, 1.28, 4.62], [5.79, 7.86, 2.89], [6.14, 3.59, 5.5], [1.46, 1.94, 4.15], [0.44, 5.58, 0.53], [7.73, 9.96, 7.56], [6.59, 3.66, 0.33], [8.09, 10.0, 2.13], [10.29, 0.26, 5.86], [8.69, 2.49, 1.41], [3.09, 4.24, 5.93], [9.88, 7.81, 1.27], [1.14, 4.08, 8.82], [3.42, 4.75, 0.0], [4.11, 2.79, 3.0], [8.42, 5.6, 5.38], [7.76, 8.94, 4.65], [6.41, 2.11, 7.95], [5.46, 0.1, 2.98]], "Zn": [[5.05, 0.16, 1.15], [3.15, 9.57, 9.4], [2.07, 0.21, 3.61], [9.64, 9.28, 4.7], [2.79, 3.32, 4.28], [6.92, 5.33, 9.84], [4.9, 7.34, 1.14], [7.76, 1.94, 10.33], [6.02, 5.89, 3.58], [4.19, 5.65, 9.13], [2.24, 1.82, 7.92], [8.44, 1.16, 2.85], [4.55, 8.26, 4.43]]}}, "density": {"method": "The volume that VASP's r²SCAN+rVV10 gave after the learned potential's quench.", "known_error": "It was 4% from the measured density (root mean square) in 45 oxide glasses and dense films.", "g_per_cm3": 5.3}, "thermal_conductivity": {"method": "Calculated by the harmonic theory of Allen and Feldman, in r²SCAN+rVV10 without spin, by our plane-wave PAW DFT code. That relaxed the cell's atoms again at its volume, to 0.003 eV/Å, and found its force constants by perturbation theory, at 500 eV and Γ. They were interpolated to 4×4×4 wavevectors, with the long-ranged forces of the Born charges. A mode's diffusivity sums its couplings to the others by the heat flux, and we gave that sum's delta function a Gaussian's standard deviation of 1.1 meV, which is four spacings of the lower half of the modes. The modes have Bose–Einstein statistics, and the structure is frozen at every temperature. Anharmonicity, the long free paths of sound waves, any electrons' heat and a film's interfaces are left out.", "known_error": "It usually reads low, and it failed its check on films. For about 55 bulk oxide glasses at room temperature, it gave a median 0.8 of the measured value, and 0.65 to 1.1 for eight in ten. About a quarter of those were measured as diffusivities, which we multiplied by our own heat capacities. For 19 oxide and nitride films the median was 0.8 too, but that range was 0.5 to 1.6, and it predicted the changes between one laboratory's films no better than assuming none. In–Zn and In–Ga–Zn oxides read 0.45 to 0.75, and no oxide of Hf or Zr could be checked. Other temperatures are nearly unchecked, and the cold values can be much lower still, as Si₃N₄'s was at 100 K.", "at_300_k_w_per_m_k": 0.807, "along_x_y_and_z_at_300_k_w_per_m_k": [0.801, 0.799, 0.822], "by_temperature_w_per_m_k": {"100 K": 0.418, "150 K": 0.568, "200 K": 0.676, "250 K": 0.753, "300 K": 0.807, "400 K": 0.875, "500 K": 0.913, "600 K": 0.936}}, "dielectric_response": {"method": "Perturbation theory in r²SCAN+rVV10 by our DFT code, on a shifted 2×2×2 mesh, with the ions' part from the harmonic modes at Γ. One soft mode can dominate that part in a cell.", "known_error": "These weren't themselves checked against measurements. In 356 oxide cells both constants were a median 2% above those of a method in VASP, whose static constant erred by about 25% against measured oxides. That one was 1.6 to 1.8 times too high for five of nine films with much La or Zr, and only 0.4 to 0.6 of the four highest measured constants, those of Nb₂O₅, SrTa₂O₆, LaLuO₃ and a bismuth borate.", "electronic_dielectric_constant": 3.71, "static_dielectric_constant": 14.9, "mean_born_charges_e": {"Al": 2.81, "Ga": 2.86, "In": 3.23, "O": -2.01, "Zn": 2.09}}, "notes_on_the_results": {"remarks": ["1 of the 6 melts showed Bragg peaks at first, and ended amorphous only when cooled again, faster."]}, "run_times": ["r²SCAN+rVV10 relaxation, perturbation theory with a field and Allen–Feldman sums in our DFT code (101 atoms): 545 s on 16 vCPUs (AMD EPYC)."]}